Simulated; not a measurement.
{"formula": "LuPd2Sn", "space_group": "Fm-3m", "property": "optical response and colour of a metal", "method": {"name": "r²SCAN", "program": "dft", "known_error": "In our tests on 21 metals, its reflectance near 633 nm missed the measured one by 4 percentage points in the median, but by 19 to 28 in copper, TiN and AuAl₂, and in an earlier test by 38 in VN."}, "notes": ["The spectrum is that of independent particles, without local fields or spin–orbit coupling. The free electrons' damping isn't calculated, but taken as 0.1 eV. The transitions between bands are smeared by 0.1 eV, and their lifetimes, which would smooth peaks and dips, are left out.", "A reflectance is a flat surface's at normal incidence, and the colour is that of its mirror reflection in daylight. They and ε are means over polarisations. The film is free-standing and has that mean ε, and the sunlight is AM1.5G. The sphere is far smaller than the wavelength, and a value for a range is a mean over photon energy. The dip is the lowest clear local minimum from 390 to 750 nm, and its place is only rough.", "The lowest plasmon is taken as the first energy at which ε₁ rises through zero with an ε₂ under 2, or under 5 if that zero is sharp. The strongest peak of energy loss can lie far higher. Over 8 eV ε₁ often grazes zero, so the plasmon can be many eV wide, and another zero could have counted. Its energy hasn't been tested against measurement."], "structure": {"cell": {"a": 6.666}, "sites": [["Lu", "4a", 0, 0, 0], ["Pd", "8c", 0.25, 0.25, 0.25], ["Sn", "4b", 0.5, 0.5, 0.5]], "relaxed_in": "r²SCAN", "starting_structure": "a measured one from the Crystallography Open Database"}, "values": {"unscreened_plasma_energy_of_free_electrons_eV": 4.89, "lowest_plasmon_eV": 13.11, "interband_onset_eV": null, "reflectance_percent": {"450 nm": 32, "550 nm": 59, "633 nm": 62, "650 nm": 63}, "permittivity_at_633_nm": {"ε1": -7.8, "ε2": 17}, "dip_in_reflectance": {"wavelength_nm": 420, "reflectance_percent": 25}, "interband_ε2": {"0.5 eV": 32, "0.75 eV": 34, "1 eV": 22, "1.25 eV": 12, "1.5 eV": 22, "2 eV": 16, "3 eV": 5.8, "5 eV": 8.8}, "plasmonic_quality_−ε1/ε2_at_633_nm": 0.46, "colour_CIELAB": {"L*": 81, "a*": -7, "b*": 25, "C*": 26}, "sunlight_absorbed_by_an_opaque_piece_percent": 43, "daylight_through_a_10_nm_film_percent": 34, "absorption_of_a_small_sphere_in_water_um2_per_um3": {"400 to 700 nm": 25, "700 to 1350 nm": 6.2}, "mean_interband_ε2_from_800_to_2500_nm": 23}, "ground_state": {"method": "r²SCAN", "program": "dft", "energy_above_hull_meV_per_atom": 0, "magnetic_order": "none"}, "notes_on_the_results": {"notes": ["The mean ε₁ first rises through zero at 1.31 eV, but with an ε₂ of 12 that is too damped to count as a plasmon. The lowest zero that is sharp, or has little loss, is the plasmon at 13.11 eV.", "Up to 8 eV, the mean ε₂ of the transitions between bands has local peaks of 33 at 1.6 eV, 9.1 at 3.3 eV, 12 at 4.4 eV and 9.6 at 6.8 eV. It is already over 1 at 0.3 eV, the lowest energy that is looked at, so no onset is given. A clear window, in which it stays under 1 just above the plasmon, is looked for only where the plasmon lies under 5 eV.", "Between 0.5 and 5 eV, a small sphere of it in water absorbs with its most prominent peak at 2.64 eV, where its cross-section for each volume is 46 μm² per μm³ and ε is −1.9 + 5.8i. The sphere's plasmon needs ε₁ near −3.5 and a small ε₂."]}, "run_times": {"this_property": ["r²SCAN single point with independent-particle optics (4 atoms, 9×9×9 k-mesh, 38 empty bands): 2.5 min on 4 vCPUs (AMD EPYC)."]}}